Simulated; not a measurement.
{"formula": "Ba6Bi2NS", "space_group": "Fm-3m", "property": "optical response and colour of a metal", "method": {"name": "r²SCAN+rVV10", "program": "dft", "known_error": "In our tests on 21 metals, its reflectance near 633 nm missed the measured one by 4 percentage points in the median, but by 19 to 28 in copper, TiN and AuAl₂, and in an earlier test by 38 in VN."}, "notes": ["The spectrum is that of independent particles, without local fields or spin–orbit coupling. The free electrons' damping isn't calculated, but taken as 0.1 eV. The transitions between bands are smeared by 0.1 eV, and their lifetimes, which would smooth peaks and dips, are left out.", "A reflectance is a flat surface's at normal incidence, and the colour is that of its mirror reflection in daylight. They and ε are means over polarisations. The film is free-standing and has that mean ε, and the sunlight is AM1.5G. The sphere is far smaller than the wavelength, and a value for a range is a mean over photon energy.", "The lowest plasmon is taken as the first energy at which ε₁ rises through zero with an ε₂ under 2, or under 5 if that zero is sharp. The strongest peak of energy loss can lie far higher."], "values": {"unscreened_plasma_energy_of_free_electrons_eV": 2.36, "lowest_plasmon_eV": 1.06, "interband_onset_eV": null, "width_of_clear_window_above_plasmon_eV": 0.6, "reflectance_percent": {"450 nm": 35, "550 nm": 33, "633 nm": 32, "650 nm": 31}, "permittivity_at_633_nm": {"ε1": 11, "ε2": 5.5}, "interband_ε2": {"0.5 eV": 16, "0.75 eV": 5.7, "1 eV": 0.99, "1.25 eV": 0.4, "1.5 eV": 0.29, "2 eV": 6.0, "3 eV": 15, "5 eV": 4.0}, "colour_CIELAB": {"L*": 64, "a*": 1, "b*": -3, "C*": 3}, "sunlight_absorbed_by_an_opaque_piece_percent": 67, "daylight_through_a_10_nm_film_percent": 45, "absorption_of_a_small_sphere_in_water_um2_per_um3": {"400 to 700 nm": 9.7, "700 to 1350 nm": 6.8}, "mean_interband_ε2_from_800_to_2500_nm": 3.6}, "structure": {"cell": {"a": 11.422}, "sites": [["Ba", "24e", 0.2361, 0, 0], ["Bi", "8c", 0.25, 0.25, 0.25], ["N", "4a", 0, 0, 0], ["S", "4b", 0.5, 0.5, 0.5]], "relaxed_in": "r²SCAN+rVV10", "starting_structure": "a calculated one from the Alexandria database"}, "ground_state": {"method": "r²SCAN+rVV10", "program": "dft", "energy_above_hull_meV_per_atom": 102, "magnetic_order": "none"}, "notes_on_the_results": {"notes": ["With the transitions between bands, the lowest plasmon lies at 1.06 eV, where the mean ε₁ rises through zero and ε₂, with the free electrons' part, is 1.4.", "Up to 8 eV, the mean ε₂ of the transitions between bands has local peaks of 16 at 3.1 eV, 4.9 at 5.2 eV and 6.0 at 6.3 eV. It is already over 1 at 0.3 eV, the lowest energy that is looked at, so no onset is given. But it falls under 1 higher up. Counting only energies below 5 eV, it stays there longest from 1.00 eV, and that stretch ends at 1.66 eV. It stays under 1 from the plasmon up to 1.66 eV, which is a clear window of 0.60 eV.", "Between 0.5 and 5 eV, a small sphere of it in water absorbs with its most prominent peak at 0.93 eV, where its cross-section for each volume is 53 μm² per μm³ and ε is −3.3 + 1.8i. The sphere's plasmon needs ε₁ near −3.5 and a small ε₂."]}, "run_times": {"this_property": ["r²SCAN+rVV10 single point with independent-particle optics (10 atoms, 6×6×6 k-mesh, 184 bands, k·p interpolation between the k-points): 1.8 min on 4 vCPUs (Intel Xeon)."]}}